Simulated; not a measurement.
{"formula": "Li3RhH6", "space_group": "Pnma", "property": "effective masses", "method": {"name": "r²SCAN without spin–orbit coupling or phonons, as the bare bands' conductivity masses, averaged over each edge's carriers at 300 K", "program": "The DFT code and BoltzTraP2 26.3.1", "known_error": "We have no test on the edges of a gap that may lie between d levels, whose masses depend strongly on the functional."}, "notes": ["A carrier's mass is the harmonic mean over directions.", "The distance to the next band is the least at one k-point, among the states within 0.1 eV of the edge.", "Coordinates of k are in the reciprocal axes of the conventional cell.", "The remaining notes are on the crystal's structure and ground state.", "The gap in r²SCAN is typically 20 to 30% too narrow, by our tests."], "structure": {"cell": {"a": 8.43, "b": 4.729, "c": 8.467}, "sites": [["Li", "4c", 0.0427, 0.25, 0.1299], ["Li", "4c", 0.2236, 0.25, 0.7479], ["Li", "4c", 0.3995, 0.25, 0.0229], ["Rh", "4c", 0.2258, 0.25, 0.3967], ["H", "4c", 0.1171, 0.25, 0.5578], ["H", "4c", 0.3286, 0.25, 0.2345], ["H", "8d", 0.106, 0.0079, 0.3244], ["H", "8d", 0.1546, 0.5037, 0.9665]], "relaxed_in": "r²SCAN", "starting_structure": "a calculated one from the Materials Project"}, "values": {"electron_mass_mₑ": 0.5, "electron_masses_by_direction_mₑ": {"along b": 0.37, "along a": 0.5, "along c": 0.75}, "electron_density_of_states_mass_mₑ": 0.82, "effective_density_of_conduction_states_at_300_K_per_cm3": 1.9e+19, "conduction_bottom_at": "near k = (0, 0.42, 0)", "distance_to_the_next_conduction_band_eV": 0.07, "hole_mass_mₑ": 1.1, "hole_masses_by_direction_mₑ": {"along b": 0.54, "along a": 1.6, "along c": 5.7}, "hole_density_of_states_mass_mₑ": 1.9, "effective_density_of_valence_states_at_300_K_per_cm3": 6.5e+19, "valence_top_at": "Γ", "distance_to_the_next_valence_band_eV": 0.0}, "ground_state": {"method": "r²SCAN", "program": "dft", "energy_above_hull_meV_per_atom": 0, "magnetic_order": "none"}, "run_times": {"this_property": ["r²SCAN single point with band energies, 6 runs (40 atoms, 24 k-points): from 7 s (bands at 39 k-points) to 17 s (bands at 320 k-points) on 16 vCPUs (AMD EPYC), summing to 81 s.", "r²SCAN single point with band energies (40 atoms, 24 k-points, bands at 2 k-points): 8 s on 4 vCPUs (AMD EPYC).", "BoltzTraP2, band interpolation and Boltzmann transport (40 atoms, 10 bands, 635 irreducible k-points): 13 s on 4 vCPUs (Intel Xeon).", "Together these used 23 vCPU-minutes."]}}